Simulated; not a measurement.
{"formula": "Ba3Er4O9", "space_group": "R32", "property": "Bader charges", "method": {"name": "r²SCAN, with Bader's analysis of the density", "program": "our DFT code", "known_error": "In our tests on ten compounds of lanthanides with 4f in the core, our DFT code's charge on the lanthanide was 0.03 to 0.08 e higher than VASP's, and no other element's differed by more."}, "notes": ["A Bader charge is not an oxidation state: in a salt it's usually smaller, and in an alloy it also counts how the atoms share the space.", "Our own script averages the atoms' charges, and gives any maximum of the density on a bond between two like atoms of a non-metal or metalloid to those atoms.", "The remaining notes are on the crystal's structure and ground state.", "A measured crystal that otherwise matches it is reported with a distortion to a lower symmetry, which the calculated one lacks.", "Er is calculated as trivalent, with its 4f electrons held in the core, so their moment and levels are left out. Its PAW file is pslibrary's, regenerated with an added f projector that was set by agreement with VASP.", "The gap in r²SCAN is usually too narrow, but the 4f levels that are left out, above all Pr's and Tb's, can really lie inside a wide gap, and make the real one narrower still."], "values": {"mean_charges_e": {"Ba": 1.53, "Er": 2.12, "O": -1.45}, "mean_basin_volumes_Å3": {"Ba": 25.2, "Er": 12.9, "O": 15.3}}, "structure": {"cell": {"a": 6.041, "c": 25.128}, "sites": [["Ba", "3a", 0, 0, 0], ["Ba", "6c", 0, 0, 0.4177], ["Er", "6c", 0, 0, 0.1569], ["Er", "6c", 0, 0, 0.2819], ["O", "9d", 0.5569, 0, 0], ["O", "18f", 0.0132, 0.4536, 0.4438]], "relaxed_in": "r²SCAN", "starting_structure": "a measured one from the Crystallography Open Database"}, "ground_state": {"method": "r²SCAN", "program": "our DFT code", "energy_above_hull_meV_per_atom": 11, "magnetic_order_without_4f_moments": "none"}, "notes_on_the_results": {"notes": ["The remaining notes are on the crystal's structure and ground state.", "The crystal's relaxation began in space group R3 with 16 atoms in the primitive cell, and ended within 0.03 Å of the higher symmetry of space group R32."]}, "run_times": {"this_property": ["Our DFT code, r²SCAN single point with Bader charges (16 atoms, 196 k-points): 11 s on 16 vCPUs (AMD EPYC)."]}}